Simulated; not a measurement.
{"formula": "Pd8Zn2Si", "space_group": "Immm", "property": "optical response and colour of a metal", "method": {"name": "r²SCAN", "program": "dft", "known_error": "In our tests on 21 metals, its reflectance near 633 nm missed the measured one by 4 percentage points in the median, but by 19 to 28 in copper, TiN and AuAl₂, and in an earlier test by 38 in VN."}, "notes": ["The spectrum is that of independent particles, without local fields or spin–orbit coupling. The free electrons' damping isn't calculated, but taken as 0.1 eV. The transitions between bands are smeared by 0.1 eV, and their lifetimes, which would smooth peaks and dips, are left out.", "A reflectance is a flat surface's at normal incidence, and the colour is that of its mirror reflection in daylight. They and ε are means over polarisations. The film is free-standing and has that mean ε, and the sunlight is AM1.5G. The sphere is far smaller than the wavelength, and a value for a range is a mean over photon energy.", "The lowest plasmon is taken as the first energy at which ε₁ rises through zero with an ε₂ under 2, or under 5 if that zero is sharp."], "structure": {"cell": {"a": 4.379, "b": 5.686, "c": 13.057}, "sites": [["Pd", "4g", 0, 0.2551, 0], ["Pd", "4i", 0, 0, 0.1808], ["Pd", "8l", 0, 0.2397, 0.3613], ["Zn", "4j", 0.5, 0, 0.3143], ["Si", "2b", 0, 0.5, 0.5]], "relaxed_in": "r²SCAN", "starting_structure": "a calculated one from the Alexandria database"}, "values": {"unscreened_plasma_energy_of_free_electrons_eV": 4.56, "least_unscreened_plasma_energy_over_polarisations_eV": 4.15, "polarisation_of_plasmon_and_onset": "along c", "lowest_plasmon_eV": null, "interband_onset_eV": null, "reflectance_percent": {"450 nm": 56, "550 nm": 61, "633 nm": 64, "650 nm": 65}, "permittivity_at_633_nm": {"ε1": -9.6, "ε2": 21}, "interband_ε2": {"0.5 eV": 66, "0.75 eV": 43, "1 eV": 35, "1.25 eV": 33, "1.5 eV": 32, "2 eV": 20, "3 eV": 10, "5 eV": 5.2}, "plasmonic_quality_−ε1/ε2_at_633_nm": 0.46, "colour_CIELAB": {"L*": 82, "a*": 0, "b*": 5, "C*": 5}, "sunlight_absorbed_by_an_opaque_piece_percent": 36, "daylight_through_a_10_nm_film_percent": 24, "width_of_hyperbolic_range_eV": 0.0, "absorption_of_a_small_sphere_in_water_um2_per_um3": {"400 to 700 nm": 18, "700 to 1350 nm": 4.4}, "mean_interband_ε2_from_800_to_2500_nm": 40}, "ground_state": {"method": "r²SCAN", "program": "dft", "energy_above_hull_meV_per_atom": 64, "magnetic_order": "none"}, "notes_on_the_results": {"notes": ["The free electrons' plasma energy is 4.56 eV (4.1 along a, 4.6 along b and 4.9 along c). The plasmon is given for light polarised along c, where the crystal conducts best. That polarisation's ε₁ first rises through zero at 6.42 eV, but with an ε₂ of 3.3 that is too damped to count as a plasmon. With such a loss a zero counts only if its width is under a fifth of its energy, and this one's width is 4.59 eV. That polarisation has no plasmon up to 24 eV.", "For light polarised along c, the ε₂ of the transitions between bands is already over 1 at 0.3 eV, the lowest energy that is looked at, so no onset is given.", "At 633 nm, depending on the polarisation, it reflects 62% along a, 68% along b and 63% along c, a contrast of 5 points by the unrounded values.", "The absorption of a small sphere of it in water has no strong, clear peak between 0.5 and 5 eV, but rises to 86 μm² per μm³ by 5 eV. The sphere's plasmon needs ε₁ near −3.5 and a small ε₂.", "From 1.22 eV to 1.43 eV, ε₁ is negative for one polarisation and positive for another, and that is the widest of several such stretches. But to count as hyperbolic it has to be larger in size than ε₂ in both, and no such range is 0.05 eV wide. Within that stretch it comes nearest at 1.32 eV, where ε is −8.9 + 34i along a, 3.9 + 34i along b and −4.6 + 36i along c."]}, "run_times": {"this_property": ["r²SCAN single point with independent-particle optics (11 atoms, 432 k-points, 177 bands, k·p interpolation between the k-points): 1.9 min on 4 vCPUs (AMD EPYC)."]}}